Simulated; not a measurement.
{"formula": "HfMnRuPt", "space_group": "F-43m", "property": "orbital make-up of the electronic states", "method": {"name": "r²SCAN, with Löwdin's projections of the states", "program": "our DFT code", "known_error": "In our tests on 61 crystals, our DFT code and VASP agreed within 0.05 eV on a centre and 1 point on a share nine times in ten, but another choice of orbitals often changes a share by 10 to 60% of itself, and typically moves a centre by 0.1 eV, or by 0.3 for an early metal's d and 0.7 for a metal's p."}, "notes": ["Our DFT code projects the states on free atoms' orbitals, made orthogonal by Löwdin's method, and our own script averages over energy, so counts and shares are approximate.", "A shell's centre is the mean energy of the middle 80% of its filled states, over all its element's atoms, and its marks are the means around their 10% and 90% points. Its count includes its share of the bonds, so a formally empty shell has one too.", "Energies are from the Fermi level, and states are counted down to −12 eV, or −17 for Hf 5d. A shell may have gaps between its marks, so its centre is a mean and needn't be a level. Weight in a distant band can pull a mark far out, and the centre too.", "Densities of states are of both spins, and are converged to about 5%, except beside narrow peaks and in dips. Those at the Fermi level are averaged over about 0.1 eV, so beside a steep edge they take in its tail.", "The rest of the states lies in shells that aren't named, such as most elements' outer s, or in no orbital, as between the atoms. Most metals' empty p shells aren't projected on, so their neighbours' counts and shares take in part of that weight.", "These states are calculated without spin–orbit coupling, which would split Hf 5d and Pt 5d.", "The remaining notes are on the crystal's structure and ground state.", "r²SCAN can give a metal moments that are too large, or that the real one lacks, and can choose the wrong order."], "structure": {"cell": {"a": 6.347}, "sites": [["Hf", "4a", 0, 0, 0], ["Mn", "4b", 0.5, 0.5, 0.5], ["Ru", "4c", 0.25, 0.25, 0.25], ["Pt", "4d", 0.75, 0.75, 0.75]], "relaxed_in": "r²SCAN", "starting_structure": "a calculated one from the Alexandria database"}, "values": {"filled_shells": {"Hf 5d": {"electrons_per_atom": 3.0, "centre_eV": -3.52, "lower_mark_eV": -5.8, "upper_mark_eV": -1.1}, "Mn 3d": {"electrons_per_atom": 5.4, "centre_eV": -3.3, "lower_mark_eV": -5.2, "upper_mark_eV": -1.5}, "Ru 4d": {"electrons_per_atom": 7.6, "centre_eV": -2.5, "lower_mark_eV": -4.9, "upper_mark_eV": -1.2}, "Pt 5d": {"electrons_per_atom": 8.9, "centre_eV": -4.58, "lower_mark_eV": -5.7, "upper_mark_eV": -2.4}}, "states_at_the_fermi_level_per_eV_per_atom": 0.23, "mean_states_per_eV_per_atom_in_ranges_from_the_fermi_level": {"−1.5 to 0 eV": 0.59, "−0.3 to 0 eV": 0.13, "0 to 0.3 eV": 0.53, "0 to 1.5 eV": 0.73}, "shares_at_the_fermi_level_percent": {"Hf 5d": 27, "Ru 4d": 26, "Pt 5d": 16, "Mn 3d": 10, "the rest": 21}, "states_at_the_fermi_level_per_eV_per_atom_of_its_element": {"Hf 5d": 0.24, "Mn 3d": 0.093, "Ru 4d": 0.24, "Pt 5d": 0.14}}, "ground_state": {"method": "r²SCAN", "program": "our DFT code", "energy_above_hull_meV_per_atom": 83, "magnetic_order": "ferromagnetic"}, "notes_on_the_results": {"notes": ["Within 1.5 eV of the Fermi level the density of states, per eV and atom and averaged over about 0.1 eV, is highest (1.48) at −1.40 eV. It stays above half of that from −1.58 to −1.12 eV, which reaches beyond those 1.5 eV. Within 1.5 eV of the Fermi level it is lowest (0.11) at −0.25 eV."]}, "run_times": {"this_property": ["Our DFT code, r²SCAN single point with density of states (4 atoms, 10×10×10 k-mesh, 18×18×18 k-mesh for the density of states, spin-polarised): 98 s on 4 vCPUs (Intel Xeon)."]}}